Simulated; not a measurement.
{"formula": "Rb3Li2YF9", "space_group": "P-3m1", "property": "magnetic ground state among collinear orders", "method": {"name": "r²SCAN", "program": "dft", "known_error": "On oxides and halides that come out as metals without a U in our tests, it told rightly whether a magnet has a net moment or is an antiferromagnet in 25 of 44, and gave moments to 32 of 38 that have no magnetic order. Its competing phases and elements may have used any of our builds. Put on one zero, their energies agreed within 0.13 meV per atom in nine of ten, but about one magnetic run in fifty ended in another state."}, "notes": ["The moments are spins alone, and a site's is that within a sphere whose radius is about 0.4 of its atom's shortest bond.", "A label such as F1 counts that element's sites, in the structure's order.", "r²SCAN can give a metal moments that are too large, or that the real one lacks, and can choose the wrong order."], "caution": "Some of these results are doubtful; see the notes after them.", "structure": {"cell": {"a": 5.888, "c": 7.514}, "sites": [["Rb", "1a", 0, 0, 0], ["Rb", "2d", "1/3", "2/3", 0.3073], ["Li", "2d", "1/3", "2/3", 0.8097], ["Y", "1b", 0, 0, 0.5], ["F", "3e", 0.5, 0, 0], ["F", "6i", 0.171, 0.829, 0.6696]], "relaxed_in": "r²SCAN", "starting_structure": "a calculated one from the Alexandria database"}, "values": {"magnetic_order": "ferromagnetic", "kind_of_order_is_decided_in_this_method": false, "net_moment_μB_per_formula_unit": 1.0, "magnetisation_T": 0.052, "site_moments_μB": {"F1": 0.33}, "spin_polarisation_at_fermi_level_percent": -100, "whole_band_gap_of_the_insulating_spin_eV": 8.44, "list_of_orders": [{"order": "parallel spins", "energy_meV_per_magnetic_atom": 0}, {"order": "spins opposed in none of the F1–F1 pairs at 2.94 Å and all at 7.51 Å", "energy_meV_per_magnetic_atom": 0.0}, {"order": "spins opposed in 1/3 of the F1–F1 pairs at 2.94 Å and all at 7.51 Å", "energy_meV_per_magnetic_atom": 23}, {"order": "spins opposed in 2/3 of the F1–F1 pairs at 2.94 Å and all at 7.51 Å (0.2 μB on F)", "energy_meV_per_magnetic_atom": 25}]}, "ground_state": {"method": "r²SCAN", "program": "dft", "energy_above_hull_meV_per_atom": 63}, "notes_on_the_results": {"notes": ["By their coarse meshes of k-points, the list's energies can be several meV off.", "The polarisation is averaged over about 0.1 eV, and is negative since it favours the minority spin.", "The magnetic order is undecided, since the lowest states are too close to rank with confidence. One of them has opposed spins and no net moment, and the values are for another.", "This is the lowest state found from seven collinear starts. The list's distances and energies, per magnetic atom, are from rougher runs with fewer k-points, on the structure relaxed from parallel spins. With the full k-points, and relaxed only where that promised a gain, the best other state lies within 0.1 meV per magnetic atom of it. The list leaves out further states, from +41 up. The atoms that count as magnetic here are 1/3 of the F.", "The ground state's Fermi level lies about 0.2 eV below a gap of about 7.8 eV, with 1 hole between them for every 15 atoms. It is a half-metal, with its gap in the majority spin. The crystal's carriers and moments are those of holes in its anions' p bands. A functional without exact exchange spreads such holes too far, and so can a hybrid on the same symmetric structure. A real crystal would probably trap them, on single anions or in bonds between two, and not be a magnetic metal."]}}